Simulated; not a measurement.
{"formula": "Sr2MnTaO6", "space_group": "I4/mmm", "property": "electric field gradients and quadrupole couplings", "method": {"name": "r²SCAN+U (U = 1.7 eV on Mn)", "program": "dft", "known_error": "In our tests on 74 crystals, none a known magnet or with a U, 83 quadrupole couplings lay typically 10% from the measured ones, but small ones can be far off, and in four salts with nearly degenerate d orbitals Fe's Mössbauer splittings were mostly 1.6 to 3 times too large."}, "notes": ["The gradients are for atoms at rest. Vzz is the tensor's principal value of largest size. A coupling is the size of eQVzz/h, for the isotope's tabulated quadrupole moment Q (Stone, IAEA, INDC(NDS)-0833, 2021). A site's number counts its element's sites in the structure's order.", "Spin–orbit coupling is left out, which can move the gradients at and beside Ta. In our tests it moved some heavy elements' by next to nothing, and Bi's in Bi₂Se₃ by over half.", "The gradients are those of the magnetic state, whose order, uneven filling of the orbitals or slight distortion can give a site a gradient or an asymmetry that the structure's symmetry forbids. Where it makes a site's atoms differ, the largest is given. An NQR line leaves out the hyperfine field of that order, which would split it.", "The remaining notes are on the crystal's structure and ground state.", "In our tests on oxides, the gap in r²SCAN with a U missed measured ones by 0.5 eV on average, and was about as often too wide as too narrow.", "r²SCAN+U can choose the wrong magnetic order, or give one to a crystal that really has none."], "caution": "The crystal's structure or ground state is in some doubt; see the notes after the results.", "values": {"sites": {"Sr": {"Vzz_1e21_V_per_m2": 1.2, "asymmetry": 0.0, "isotope": "87Sr", "quadrupole_coupling_size_MHz": 8.86, "highest_NQR_line_MHz": 1.48}, "Mn": {"Vzz_1e21_V_per_m2": -4.4, "asymmetry": 0.0, "Vzz_axis": "along c", "isotope": "55Mn", "quadrupole_coupling_size_MHz": 35.1, "highest_NQR_line_MHz": 10.5}, "Ta": {"Vzz_1e21_V_per_m2": -14.2, "asymmetry": 0.0, "isotope": "181Ta", "quadrupole_coupling_size_MHz": 1089, "highest_NQR_line_MHz": 233}, "O1": {"Vzz_1e21_V_per_m2": 0.129, "asymmetry": 0.19, "isotope": "17O", "quadrupole_coupling_size_MHz": 0.08, "highest_NQR_line_MHz": 0.024}, "O2": {"Vzz_1e21_V_per_m2": 4.25, "asymmetry": 0.16, "isotope": "17O", "quadrupole_coupling_size_MHz": 2.63, "highest_NQR_line_MHz": 0.786}}}, "structure": {"cell": {"a": 5.502, "c": 8.318}, "sites": [["Sr", "4d", 0, 0.5, 0.25], ["Mn", "2a", 0, 0, 0], ["Ta", "2b", 0, 0, 0.5], ["O", "4e", 0, 0, 0.2637], ["O", "8h", 0.2461, 0.2461, 0]], "relaxed_in": "r²SCAN+U (U = 1.7 eV on Mn)", "starting_structure": "a calculated one from the Materials Project"}, "ground_state": {"method": "r²SCAN+U", "program": "dft", "energy_above_hull_meV_per_atom": 7, "magnetic_order": "antiferromagnetic"}, "notes_on_the_results": {"notes": ["By Löwdin's projections, Mn's d orbitals hold 5.01 electrons, and dxy + dx²−y² − (dxz + dyz)/2 − dz² is −0.45, with z along the axis of Vzz. These counts move charge from anions to cations, so they compare only between sites with like neighbours, and to about 0.03 electron. A positive imbalance makes Vzz more positive, but uneven p orbitals, which aren't counted, often outweigh it.", "The remaining notes are on the crystal's structure and ground state.", "The crystal lies 7 meV per atom above another structure of this formula, one from OQMD in space group P2_1/c.", "The electrons with a U may settle in several states, and this is the lowest that a search found in this cell."]}, "run_times": {"this_property": ["r²SCAN+U single point with electric field gradients (20 atoms, 216 k-points, spin-polarised): 28 s on 16 vCPUs (AMD EPYC).", "r²SCAN+U single point (20 atoms, 216 k-points, spin-polarised): 31 s on 16 vCPUs (AMD EPYC).", "Together these used 16 vCPU-minutes."]}}